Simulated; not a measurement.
{"formula": "TlUCl6", "space_group": "C2/m", "property": "magnetic ordering temperature, exchange couplings and magnons", "method": {"name": "r²SCAN+rVV10 fit to collinear orders' energies, with a classical Monte Carlo", "program": "The DFT code and UppASD 6.0.2", "known_error": "Our tests had too few crystals with such spins to give its error."}, "notes": ["These values belong to the calculated collinear order, which may well not be the real one, and another order would have others.", "The couplings are from the energies of collinear orders, with the relaxed crystal held. 16 runs were made, in cells of up to 32 atoms. The k-meshes have 12 to 24 points.", "The Curie–Weiss temperature is much rougher than an ordering temperature, and can have the wrong sign where couplings compete.", "With the same couplings, quantum spins S would have mean-field and Curie–Weiss temperatures (S + 1)/S times as large as these classical ones.", "The remaining notes are on the crystal's structure and ground state.", "A partly filled 5f shell has several states in r²SCAN, and a calculation can end in one that is up to 0.1 eV per atom above the lowest, with another gap and another ranking of the magnetic orders. In our tests against measurement, r²SCAN bound uranium's fluorides and chlorides too strongly, by 0.06 to 0.24 eV per atom, and most at its highest valences.", "The ground state's moments on uranium are the spins alone, without the orbital moments that spin–orbit coupling brings. The real moments on uranium, and their order, may be quite different, or they may vanish.", "r²SCAN puts the filled 5f levels of uranium too high and the empty ones too low, so the real gap may be much wider than r²SCAN's, as it was by 1.5 to 2 eV in our tests of three dioxides.", "With spin–orbit coupling a gap in r²SCAN+rVV10 is usually too narrow, so it needn't be nearer the real one than the gap without.", "r²SCAN+rVV10 can choose the wrong magnetic order, or give one to a crystal that really has none."], "caution": "Some of these results are doubtful; see the notes after them.", "values": {"neel_temperature_K": null}, "structure": {"cell": {"a": 8.018, "b": 9.77, "c": 6.244, "beta": 103.91}, "sites": [["Tl", "2a", 0, 0, 0], ["U", "2d", 0, 0.5, 0.5], ["Cl", "4i", 0.2124, 0, 0.5973], ["Cl", "8j", 0.1117, 0.3194, 0.7872]], "relaxed_in": "r²SCAN+rVV10", "starting_structure": "a calculated one from the Alexandria database"}, "ground_state": {"method": "r²SCAN+rVV10", "program": "dft", "energy_above_hull_meV_per_atom": 0, "magnetic_order": "antiferromagnetic"}, "notes_on_the_results": {"notes": ["Because of the f moments of U, none of the figures below is given as a value.", "They are fitted to E = −Σ J e·e over pairs of unit vectors, so a positive J favours parallel spins. There are 5 couplings, out to 8.9 Å, which take in those of longer bonds. Of the couplings, 1 is too small to tell from none, and taken as none. The fit misses the energies by 0.01 meV per spin, where those energies span 0.84 meV per spin. The spins are U 1.0 μB, by the orders' net moments. Spin–orbit coupling is left out, and the functional describes the f moments of U badly, so what follows may be far from the truth. One of the orders lies 0.12 meV per spin below the calculated order.", "The chief couplings in meV, each with the first atom's number of such neighbours and how their spins lie: U–U −0.01 (4 at 6.32 Å, parallel), −0.08 (2 at 8.02 Å, parallel), −0.16 (4 at 8.18 Å, opposed), −0.03 (2 at 8.90 Å, opposed).", "All of one atom's couplings add up to: U +0.52 meV. In such a sum each counts as positive where it favours this order. In the model, parallel spins lie 0.70 meV per spin above this order, with the structure held.", "Cooled in UppASD, the model ends in a spiral or canted state, 0.14 meV per spin below this order. That gain is 34.6% of the cooled state's energy. In that state the U–U pairs at 8.02 Å that are parallel in this order have a mean cosine of −1.00, and the U–U pairs at 8.90 Å that are opposed in this order have a mean cosine of 0.00.", "In a classical Monte Carlo (UppASD) the cooled state orders at 2.2 K, against 3.1 K in mean field. That state isn't the collinear order that was calculated. The order's stiffness depends on distant couplings, which stand in for all longer ones, so the Monte Carlo's figure is rough. The Curie–Weiss temperature is −3.4 K for these classical spins.", "The remaining notes are on the crystal's structure and ground state.", "The crystal's relaxation moved far from the starting structure.", "The crystal's strongest bonds, judged by their lengths, formed layers before its relaxation, and now form a three-dimensional network."]}, "run_times": {"this_property": ["r²SCAN+rVV10 single point, 14 runs (spin-polarised): from 6 s (16 atoms, 24 k-points) to 28 s (32 atoms, 15 k-points) on 16 vCPUs, summing to 3.0 min.", "r²SCAN+rVV10 single point, 2 runs (16 atoms, 20 k-points, spin-polarised): 28 to 33 s each on 4 vCPUs (Intel Xeon).", "UppASD, classical Heisenberg Monte Carlo temperature scan with the model's ground state (2 spins and 12 couplings per cell, supercells of some thousands of spins): 47 s on 16 vCPUs (AMD EPYC).", "Together these used 65 vCPU-minutes."]}}